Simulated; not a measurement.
{"material": "amorphous Nb₇₃La₂₀Si₇ oxide", "nominal_atomic_percent": {"La": 6.13, "Nb": 22.36, "O": 69.37, "Si": 2.14}, "how_its_cells_were_made": "The learned potential PET-MAD-S 1.6 cooled 6 melts of about 98 atoms (starting temperature 3300 to 3700 K) at 72 to 82 K/ps, with its pressure corrected to DFT's, to 45% of their starting temperature, and then to 300 K in a few ps. VASP, in r²SCAN+rVV10 without spin, then relaxed each glass's atoms and volume at 0 K. Springs kept the hot anions from pairing. So fast a quench leaves more disorder than a real glass has, and the composition may really crystallise or unmix.", "cell": "Number 6 of 6. One cell's values scatter about the glass's.", "atoms_in_the_cell": {"La": 6, "Nb": 22, "O": 70, "Si": 3}, "structure": {"method": "A learned potential's quench, last relaxed in r²SCAN+rVV10 by our DFT code.", "cubic_cell_side_angstrom": 11.502, "positions_angstrom": {"La": [[9.49, 4.58, 7.51], [1.01, 8.52, 1.15], [7.36, 6.22, 11.25], [4.53, 2.7, 6.48], [4.68, 7.79, 2.65], [4.55, 3.11, 2.78]], "Nb": [[8.3, 8.22, 8.13], [1.57, 4.31, 8.36], [8.39, 2.54, 2.64], [7.83, 8.32, 4.87], [5.86, 11.26, 5.18], [10.39, 10.56, 6.87], [3.44, 0.02, 1.71], [3.7, 5.55, 0.12], [7.47, 0.32, 7.68], [2.52, 10.85, 6.28], [6.43, 3.28, 9.55], [1.6, 3.02, 11.28], [1.18, 3.72, 5.23], [10.51, 5.12, 1.45], [10.61, 6.48, 4.14], [3.21, 8.97, 9.35], [11.37, 7.49, 8.99], [0.28, 0.42, 1.03], [2.92, 6.86, 6.44], [4.98, 6.36, 8.7], [6.33, 5.55, 5.54], [6.69, 9.42, 10.59]], "O": [[3.12, 5.63, 8.03], [5.24, 5.77, 1.24], [8.35, 8.56, 10.17], [1.62, 7.92, 8.47], [2.82, 6.81, 1.09], [2.48, 8.35, 3.24], [1.26, 2.74, 9.38], [6.95, 3.59, 2.63], [5.63, 5.13, 7.36], [9.62, 3.29, 1.55], [2.19, 8.57, 5.92], [1.58, 5.75, 5.91], [1.66, 10.74, 1.83], [6.91, 11.23, 11.15], [0.64, 10.79, 7.14], [0.13, 8.18, 4.34], [7.77, 4.59, 9.35], [4.97, 9.56, 9.9], [7.65, 1.01, 1.77], [4.28, 7.84, 7.74], [8.88, 9.16, 6.35], [11.45, 1.93, 11.45], [0.33, 2.04, 4.79], [11.39, 7.66, 10.72], [2.25, 1.29, 0.49], [2.35, 4.69, 10.27], [6.39, 8.33, 0.53], [10.3, 9.04, 8.28], [7.44, 2.12, 8.31], [5.37, 4.2, 4.76], [3.86, 7.06, 10.18], [4.86, 2.79, 8.8], [5.05, 1.13, 1.06], [9.54, 5.7, 0.06], [7.84, 4.63, 5.83], [6.72, 9.71, 4.24], [2.78, 3.49, 4.35], [6.57, 7.37, 9.14], [10.05, 6.28, 5.84], [1.55, 10.51, 4.6], [3.04, 10.32, 8.07], [7.26, 7.38, 6.62], [7.74, 0.02, 5.89], [0.17, 4.8, 4.04], [4.25, 6.62, 5.24], [9.23, 2.06, 4.3], [0.13, 5.58, 8.71], [4.26, 10.33, 5.4], [5.65, 1.36, 4.39], [6.67, 6.9, 4.14], [2.31, 9.45, 10.82], [6.82, 2.39, 11.17], [4.42, 9.99, 1.97], [7.31, 10.1, 8.49], [10.81, 0.8, 2.66], [9.35, 6.76, 8.52], [5.36, 5.01, 10.21], [9.38, 5.45, 3.04], [0.61, 4.25, 0.81], [9.49, 0.31, 7.85], [2.87, 1.06, 6.23], [3.39, 1.0, 3.17], [2.44, 3.48, 6.9], [3.27, 3.78, 0.85], [11.03, 10.52, 0.3], [0.07, 3.76, 6.98], [11.39, 6.67, 2.09], [5.62, 0.46, 7.04], [10.36, 11.31, 5.11], [9.16, 8.0, 3.73]], "Si": [[1.56, 8.89, 4.43], [10.61, 1.15, 4.24], [6.58, 1.02, 0.55]]}}, "density": {"method": "The volume that VASP's r²SCAN+rVV10 gave after the learned potential's quench.", "known_error": "It was 4% from the measured density (root mean square) in 45 oxide glasses and dense films.", "g_per_cm3": 4.45}, "thermal_conductivity": {"method": "Calculated by the harmonic theory of Allen and Feldman, in r²SCAN+rVV10 without spin, by our plane-wave PAW DFT code. That relaxed the cell's atoms again at its volume, to 0.003 eV/Å, and found its force constants by perturbation theory, at 500 eV and Γ. They were interpolated to 4×4×4 wavevectors, with the long-ranged forces of the Born charges. A mode's diffusivity sums its couplings to the others by the heat flux, and we gave that sum's delta function a Gaussian's standard deviation of 1 meV, which is four spacings of the lower half of the modes. The modes have Bose–Einstein statistics, and the structure is frozen at every temperature. Anharmonicity, the long free paths of sound waves, any electrons' heat and a film's interfaces are left out.", "known_error": "It usually reads low, and it failed its check on films. For about 55 bulk oxide glasses at room temperature, it gave a median 0.8 of the measured value, and 0.65 to 1.1 for eight in ten. About a quarter of those were measured as diffusivities, which we multiplied by our own heat capacities. For 19 oxide and nitride films the median was 0.8 too, but that range was 0.5 to 1.6, and it predicted the changes between one laboratory's films no better than assuming none. In–Zn and In–Ga–Zn oxides read 0.45 to 0.75, and no oxide of Hf or Zr could be checked. Other temperatures are nearly unchecked, and the cold values can be much lower still, as Si₃N₄'s was at 100 K.", "at_300_k_w_per_m_k": 0.649, "along_x_y_and_z_at_300_k_w_per_m_k": [0.709, 0.661, 0.578], "by_temperature_w_per_m_k": {"100 K": 0.359, "150 K": 0.474, "200 K": 0.552, "250 K": 0.608, "300 K": 0.649, "400 K": 0.703, "500 K": 0.735, "600 K": 0.754}}, "dielectric_response": {"method": "Perturbation theory in r²SCAN+rVV10 by our DFT code, on a shifted 2×2×2 mesh, with the ions' part from the harmonic modes at Γ. One soft mode can dominate that part in a cell.", "known_error": "These weren't themselves checked against measurements. In 356 oxide cells both constants were a median 2% above those of a method in VASP, whose static constant erred by about 25% against measured oxides. That one was 1.6 to 1.8 times too high for five of nine films with much La or Zr, and only 0.4 to 0.6 of the four highest measured constants, those of Nb₂O₅, SrTa₂O₆, LaLuO₃ and a bismuth borate.", "electronic_dielectric_constant": 3.97, "static_dielectric_constant": 16.4, "mean_born_charges_e": {"La": 4.59, "Nb": 5.46, "O": -2.29, "Si": 4.13}}, "run_times": ["r²SCAN+rVV10 relaxation, perturbation theory with a field and Allen–Feldman sums in our DFT code (101 atoms): 514 s on 16 vCPUs (AMD EPYC)."]}